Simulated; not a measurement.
{"formula": "Na8UO6", "space_group": "R-3", "property": "band gap", "method": {"name": "HSE06, without phonons or spin–orbit coupling, but for the values that name the coupling", "program": "dft", "known_error": "In our tests HSE06 closed several narrow gaps, of up to 0.3 eV, and an optical one of 0.75 eV. A zero can also be false where the real crystal has a lower symmetry."}, "notes": ["The calculation keeps the crystal's symmetry, so it could miss a gap that needs orbitals or charges to order, or atoms to pair."], "caution": "The crystal's structure or ground state is in some doubt; see the notes after the results.", "values": {"band_gap_eV": 0.0, "band_gap_with_spin_orbit_eV": 0.0}, "structure": {"cell": {"a": 5.821, "c": 26.038}, "sites": [["Na", "6c", 0, 0, 0.3332], ["Na", "18f", 0.0017, 0.3585, 0.0963], ["U", "3a", 0, 0, 0], ["O", "18f", 0.0009, 0.2944, 0.9526]], "relaxed_in": "r²SCAN+rVV10", "starting_structure": "a calculated one from the Alexandria database"}, "ground_state": {"method": "r²SCAN+rVV10", "program": "dft", "energy_above_hull_meV_per_atom": 25, "band_gap_eV": 0.0, "band_gap_with_spin_orbit_eV": 0.0, "magnetic_order": "none"}, "notes_on_the_results": {"notes": ["The valence and conduction bands overlap, by at least 0.19 eV.", "When HSE06 is made self-consistent with spin–orbit coupling, any gap is still under 0.05 eV.", "The remaining notes are on the crystal's structure and ground state.", "r²SCAN puts the filled 5f levels of uranium too high and the empty ones too low, which can close a gap. Such salts are usually insulators, so the real crystal may well have a gap.", "Spin–orbit coupling takes the ground state's density of states at the Fermi level from 0.14 to 0.18 per eV per atom."]}, "run_times": {"this_property": ["HSE06 single point with band energies (15 atoms, 64 k-points, bands at 5 k-points): 2.0 min on 16 vCPUs (AMD EPYC).", "HSE06 single point (15 atoms, 64 k-points): 44 s on 16 vCPUs (AMD EPYC).", "HSE06+SOC single point with band energies (15 atoms, 64 k-points, bands at 3 k-points): 6.9 min on 32 vCPUs (Intel Xeon).", "Together these used 4.4 vCPU-hours."]}}